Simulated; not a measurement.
{"formula": "HfSiO4", "space_group": "I4_1/amd", "property": "a dopant's or impurity's charge states, levels and formation energy", "of": {"defect": "interstitial Pd"}, "series": ["Guests between the atoms in HfSiO4 (I4_1/amd)", "Pd between the atoms in different crystals"], "results": {"r²SCAN": {"method": {"name": "r²SCAN supercell at one k-point, searched from several starting structures in PBEsol, corrected for its size, and set against HSE06's band edges, with the energies of the states that are stable or nearly so from a larger supercell of 252 atoms", "program": "VASP 6.6.1 for the supercells and the alignment of the band edges, and our DFT code for the host's permittivities, gap in HSE06 and competing phases, with our own scripts for the search, the relaxations and the size correction", "known_error": "As it's run here, against 10 measured levels of interstitials (all in Si or Ge), this method was 0.08 eV off on average, or 7% of the gap (18% at worst), where guessing mid-gap is 27% off. Any that it didn't find in the gap (2) count as at its edge. That passed our mark. As it's run here, against 33 measured levels of 4d and 5d metals on a site (21 in Si or Ge), this method was 0.18 eV off on average, or 14% of the gap (35% at worst), and mostly too high, where guessing mid-gap is 26% off. Any that it didn't find in the gap (5) count as at its edge. That passed our mark. The tests of the method as it's run here weren't blind: the calculation, and our rules for which values count, were refined after results on those cases had been seen, though nothing was fitted to them. Formation energies were checked only for 8 interstitial 3d metals in Si, and were 0.43 eV (16%) from measured ones on average, and mostly too low.", "formation_energies": "They are VASP's, all lowered by 0.05 eV, which is our DFT code's difference from it on single points at a charge of 0, each with its own elements. That is because VASP's PAW files here are lighter. At a charge of −4 the shifted energy still lies about 0.14 eV below our DFT code's."}, "values": {"host_band_gap_in_HSE06_eV": 7.25, "stable_charges": [4, 3, 2, 1, 0, -2, -4], "further_charges_may_be_stable": true, "transition_levels": [{"charges": "+4/+3", "above_valence_band_eV": 0.59, "below_conduction_band_eV": 6.66}, {"charges": "+3/+2", "above_valence_band_eV": 1.32, "below_conduction_band_eV": 5.92}, {"charges": "+2/+1", "above_valence_band_eV": 2.35, "below_conduction_band_eV": 4.9}, {"charges": "+1/0", "above_valence_band_eV": 3.44, "below_conduction_band_eV": 3.81}, {"charges": "0/-2", "above_valence_band_eV": 5.54, "below_conduction_band_eV": 1.71}, {"charges": "-2/-4", "above_valence_band_eV": 6.74, "below_conduction_band_eV": 0.5}], "formation_energy_with_fermi_level_at_valence_band_top_eV": {"+4": -2.11, "+3": -1.52, "+2": -0.2, "+1": 2.14, "0": 5.58, "-1": 11.56, "-2": 16.66, "-3": 23.62, "-4": 30.14}, "formation_energy_with_fermi_level_in_mid_gap_eV": 5.58, "growth_for_these_energies": {"favours_the_defect": "most", "chemical_potentials_from_elements_at_0_K_eV": {"Pd": 0.0}, "in_equilibrium_with": ["elemental Pd"]}, "unpaired_electrons": {"+4": 0, "+3": 1, "+2": null, "+1": 1, "0": 0, "-2": 0, "-4": 0}, "capture_of_a_carrier": {"charge_before": 1, "captures": "electron", "zero_phonon_line_eV": 3.81, "relaxation_energy_eV": 1.2, "mean_phonon_energy_meV": 68, "huang_rhys_factor": 17.7, "classical_barrier_to_nonradiative_capture_eV": 1.41, "emission_peak_if_radiative_eV": 2.61, "emission_width_at_300_K_eV": 0.72}}, "bader_charges": {"method": "Bader's partition of r²SCAN's density in our DFT code, on VASP's structures and spins, in units of e. They are usually much smaller than formal charges.", "by_the_cell's_charge": {"+4": {"guest": 1.39, "nearest_neighbours": [{"element": "O", "count": 6, "mean_charge": -1.31, "in_the_perfect_crystal": -1.53}]}, "+3": {"guest": 1.14, "nearest_neighbours": [{"element": "O", "count": 6, "mean_charge": -1.38, "in_the_perfect_crystal": -1.53}]}, "+2": {"guest": 0.79, "nearest_neighbours": [{"element": "O", "count": 4, "mean_charge": -1.39, "in_the_perfect_crystal": -1.53}]}, "+1": {"guest": 0.44, "nearest_neighbours": [{"element": "Si", "count": 2, "mean_charge": 3.3, "in_the_perfect_crystal": 3.32}, {"element": "O", "count": 6, "mean_charge": -1.48, "in_the_perfect_crystal": -1.53}]}, "0": {"guest": -0.06, "nearest_neighbours": [{"element": "Si", "count": 2, "mean_charge": 3.27, "in_the_perfect_crystal": 3.32}, {"element": "O", "count": 4, "mean_charge": -1.48, "in_the_perfect_crystal": -1.53}]}, "−2": {"guest": -0.8, "nearest_neighbours": [{"element": "Hf", "count": 3, "mean_charge": 2.66, "in_the_perfect_crystal": 2.81}, {"element": "Si", "count": 2, "mean_charge": 3.16, "in_the_perfect_crystal": 3.32}, {"element": "O", "count": 4, "mean_charge": -1.53, "in_the_perfect_crystal": -1.53}]}, "−4": {"guest": -1.17, "nearest_neighbours": [{"element": "Hf", "count": 4, "mean_charge": 2.61, "in_the_perfect_crystal": 2.81}, {"element": "Si", "count": 2, "mean_charge": 2.76, "in_the_perfect_crystal": 3.32}, {"element": "O", "count": 4, "mean_charge": -1.49, "in_the_perfect_crystal": -1.53}]}}}, "second_code": {"method": "Our DFT code repeated the stable states in r²SCAN as single points on VASP's structures and spins, with its own PAW files and its own energies of the elements. It then searched each for a lower electronic state, with the spin free and the atoms held. The structures, the band edges, any change in a larger supercell and any hydrogen-like estimate are taken from the first calculation, so those aren't checked.", "levels_above_valence_band": {"(+4/+3)": {"VASP_eV": 0.59, "dft_eV": 0.61, "difference_as_percent_of_the_gap": 0.3}, "(+3/+2)": {"VASP_eV": 1.32, "dft_eV": 1.35, "difference_as_percent_of_the_gap": 0.4}, "(+2/+1)": {"VASP_eV": 2.35, "dft_eV": 2.34, "difference_as_percent_of_the_gap": -0.1}, "(+1/0)": {"VASP_eV": 3.44, "dft_eV": 3.47, "difference_as_percent_of_the_gap": 0.5}, "(0/−2)": {"VASP_eV": 5.54, "dft_eV": 5.59, "difference_as_percent_of_the_gap": 0.7}, "(−2/−4)": {"VASP_eV": 6.74, "dft_eV": 6.76, "difference_as_percent_of_the_gap": 0.2}}, "formation_energy_from_the_elements_in_mid_gap": {"VASP_eV": 5.63, "dft_eV": 5.58, "difference_as_percent": -0.9}, "search_by_charge": {"+4": "It found no state more than 0.05 eV lower.", "+3": "It found no state more than 0.05 eV lower.", "+2": "It found no state more than 0.05 eV lower.", "+1": "It found no state more than 0.05 eV lower.", "0": "It found no state more than 0.05 eV lower.", "−2": "It found no state more than 0.05 eV lower.", "−4": "It found no state more than 0.05 eV lower."}}, "g0w0": {"method": "Our DFT code ran G₀W₀ from r²SCAN, without spin–orbit coupling, on the host's own cell, with a k-mesh of 3×3×3, and on the defect's closed shells, with the supercell's 96 sites and one k-point. A closed shell's quasiparticle gives the level with the atoms held, and our own code corrects that for the cell's size, taking its charge as a point. VASP's energy of the relaxation that follows is added where an electron leaves, and subtracted where one arrives. A level that takes several electrons at once is the mean of its steps. These levels weren't converged in the cell's size or checked against measurements, and a d or f level can depend strongly on the functional from which G₀W₀ starts.", "host's_gap_eV": 8.12, "levels": {"(+4/+3)": {"r²SCAN's_level_as_percent_of_HSE06's_gap": 8, "G₀W₀'s_level_above_its_valence_band_eV": 0.73, "as_percent_of_its_gap": 9, "steps": [{"from_charge": 4, "to_charge": 3, "G₀W₀'s_level_with_the_atoms_held_eV": 2.16, "r²SCAN's_relaxation_energy_eV": 1.35, "change_in_a_larger_supercell_eV": -0.08}]}, "(+3/+2)": {"r²SCAN's_level_as_percent_of_HSE06's_gap": 18, "G₀W₀'s_level_above_its_valence_band_eV": 1.5, "as_percent_of_its_gap": 19, "steps": [{"from_charge": 2, "to_charge": 3, "G₀W₀'s_level_with_the_atoms_held_eV": 0.44, "r²SCAN's_relaxation_energy_eV": 1.13, "change_in_a_larger_supercell_eV": -0.06}]}, "(+2/+1)": {"r²SCAN's_level_as_percent_of_HSE06's_gap": 32, "G₀W₀'s_level_above_its_valence_band_eV": 2.53, "as_percent_of_its_gap": 31, "steps": [{"from_charge": 2, "to_charge": 1, "G₀W₀'s_level_with_the_atoms_held_eV": 3.95, "r²SCAN's_relaxation_energy_eV": 1.39, "change_in_a_larger_supercell_eV": -0.03}]}, "(+1/0)": {"r²SCAN's_level_as_percent_of_HSE06's_gap": 47, "G₀W₀'s_level_above_its_valence_band_eV": 3.87, "as_percent_of_its_gap": 48, "steps": [{"from_charge": 0, "to_charge": 1, "G₀W₀'s_level_with_the_atoms_held_eV": 2.69, "r²SCAN's_relaxation_energy_eV": 1.18, "change_in_a_larger_supercell_eV": 0.01}]}, "(0/−2)": {"r²SCAN's_level_as_percent_of_HSE06's_gap": 76, "G₀W₀'s_level_above_its_valence_band_eV": 6.09, "as_percent_of_its_gap": 75, "steps": [{"from_charge": 0, "to_charge": -1, "G₀W₀'s_level_with_the_atoms_held_eV": 7.62, "r²SCAN's_relaxation_energy_eV": 0.93, "change_in_a_larger_supercell_eV": -0.04}, {"from_charge": -2, "to_charge": -1, "G₀W₀'s_level_with_the_atoms_held_eV": 4.22, "r²SCAN's_relaxation_energy_eV": 1.2, "change_in_a_larger_supercell_eV": 0.11}]}, "(−2/−4)": {"r²SCAN's_level_as_percent_of_HSE06's_gap": 93, "G₀W₀'s_level_above_its_valence_band_eV": 7.36, "as_percent_of_its_gap": 91, "steps": [{"from_charge": -2, "to_charge": -3, "G₀W₀'s_level_with_the_atoms_held_eV": 8.27, "r²SCAN's_relaxation_energy_eV": 0.58, "change_in_a_larger_supercell_eV": 0.03}, {"from_charge": -4, "to_charge": -3, "G₀W₀'s_level_with_the_atoms_held_eV": 5.22, "r²SCAN's_relaxation_energy_eV": 1.77}]}}}}, "HSE06": {"method": {"name": "HSE06 supercell at one k-point, with the atoms relaxed from where r²SCAN left them after a search in PBEsol, and also from where the other hybrid did, and corrected for its size, with r²SCAN's changes of energy in a larger supercell of 252 atoms", "program": "Our DFT code, after the semilocal runs in VASP 6.6.1, with our own scripts for the search, the relaxations and the size correction", "known_error": "As it's run here, against 9 measured levels of interstitials (all in Si or Ge), this method was 0.13 eV off on average, or 12% of the gap (28% at worst), where guessing mid-gap is 26% off. Any that it didn't find in the gap (2) count as at its edge. That missed our pass mark, since it lacked over a fifth of the levels. It gave no value for 1 more. As it's run here, against 33 measured levels of 4d and 5d metals on a site (21 in Si or Ge), this method was 0.12 eV off on average, or 10% of the gap (32% at worst), and mostly too high, where guessing mid-gap is 26% off. Any that it didn't find in the gap (6) count as at its edge. That passed our mark. The tests of the method as it's run here weren't blind: the calculation, and our rules for which values count, were refined after results on those cases had been seen, though nothing was fitted to them."}, "values": {"host_band_gap_eV": 7.25, "stable_charges": [4, 3, 2, 1, 0, -2, -4], "further_charges_may_be_stable": true, "transition_levels": [{"charges": "+4/+3", "above_valence_band_eV": 0.41, "below_conduction_band_eV": 6.83}, {"charges": "+3/+2", "above_valence_band_eV": 1.14, "below_conduction_band_eV": 6.11}, {"charges": "+2/+1", "above_valence_band_eV": 2.28, "below_conduction_band_eV": 4.97}, {"charges": "+1/0", "above_valence_band_eV": 3.55, "below_conduction_band_eV": 3.69}, {"charges": "0/-2", "above_valence_band_eV": 5.68, "below_conduction_band_eV": 1.56}, {"charges": "-2/-4", "above_valence_band_eV": 6.79, "below_conduction_band_eV": 0.45}], "capture_of_a_carrier": {"charge_before": 1, "captures": "electron", "zero_phonon_line_eV": 3.69, "relaxation_energy_eV": 1.25, "mean_phonon_energy_meV": 70, "huang_rhys_factor": 17.8, "classical_barrier_to_nonradiative_capture_eV": 1.19, "emission_peak_if_radiative_eV": 2.44, "emission_width_at_300_K_eV": 0.75}}}, "DD-RSH-CAM": {"method": {"name": "DD-RSH-CAM supercell at one k-point, with the atoms relaxed from where r²SCAN left them after a search in PBEsol, and corrected for its size, with r²SCAN's changes of energy in a larger supercell of 252 atoms", "program": "Our DFT code, after the semilocal runs in VASP 6.6.1, with our own scripts for the search, the relaxations and the size correction", "known_error": "As it's run here, against 9 measured levels of interstitials (all in Si or Ge), this method was 0.23 eV off on average, or 20% of the gap (54% at worst), and mostly too high, where guessing mid-gap is 26% off. Any that it didn't find in the gap (2) count as at its edge. That missed our pass mark, since it lacked over a fifth of the levels. It gave no value for 1 more. As it's run here, against 31 measured levels of 4d and 5d metals on a site (21 in Si or Ge), this method was 0.17 eV off on average, or 13% of the gap (32% at worst), and mostly too high, where guessing mid-gap is 25% off. Any that it didn't find in the gap (6) count as at its edge. That passed our mark. It gave no value for 2 more. The tests of the method as it's run here weren't blind: the calculation, and our rules for which values count, were refined after results on those cases had been seen, though nothing was fitted to them."}, "values": {"host_band_gap_eV": 8.89, "stable_charges": [4, 3, 2, 1, 0, -2, -4], "further_charges_may_be_stable": true, "transition_levels": [{"charges": "+4/+3", "above_valence_band_eV": 1.27, "below_conduction_band_eV": 7.62}, {"charges": "+3/+2", "above_valence_band_eV": 1.99, "below_conduction_band_eV": 6.91}, {"charges": "+2/+1", "above_valence_band_eV": 3.29, "below_conduction_band_eV": 5.6}, {"charges": "+1/0", "above_valence_band_eV": 4.89, "below_conduction_band_eV": 4.01}, {"charges": "0/-2", "above_valence_band_eV": 6.89, "below_conduction_band_eV": 2.01}, {"charges": "-2/-4", "above_valence_band_eV": 8.12, "below_conduction_band_eV": 0.78}], "capture_of_a_carrier": {"charge_before": 0, "captures": "hole", "zero_phonon_line_eV": 4.89, "relaxation_energy_eV": 1.33, "mean_phonon_energy_meV": 72, "huang_rhys_factor": 18.6, "classical_barrier_to_nonradiative_capture_eV": 2.39, "emission_peak_if_radiative_eV": 3.56, "emission_width_at_300_K_eV": 0.77}}}}, "agreement": "The functionals r²SCAN, HSE06 and DD-RSH-CAM agree that this defect can turn positive (a donor level) or negative (an acceptor level), and that it is stable at a charge of +4, +3, +2, +1, 0, −2 and −4. A level counts here however deep it is, and needn't dope the crystal. Further charges may be stable in each. Of the levels that can be compared, (+4/+3) differs most: r²SCAN, HSE06 and DD-RSH-CAM put it 8%, 6% and 14% of the way up their gaps, and differ by 8% of the gap. These results aren't independent: the hybrids start from r²SCAN's structures and spins, or from each other's, and try no other charge, and r²SCAN takes HSE06's band edges. At a charge of +2 their spins differ, with a net moment of 0 μB in r²SCAN, 0 μB in HSE06 and 2 μB in DD-RSH-CAM.", "formation_energy_from_the_elements_in_mid_gap": {"about": "The guest comes from its element at 0 K, and any atom that it replaces returns to its own, so no compound limits their chemical potentials. The Fermi level is in the middle of HSE06's gap, and each method has its own lowest charge there. The elements have r²SCAN's structures and magnetic orders in each method, but for weak moments and moves worth under 0.05 eV, and any change that r²SCAN found in a larger supercell is added in each. Unless it's noted otherwise, the r²SCAN and rev-vdW-DF2 values are VASP's, shifted by our DFT code's difference from it on single points in r²SCAN. The HSE06 value comes from the same code and supercells as its levels, with no dispersion forces. The rev-vdW-DF2 value comes from single points in VASP on r²SCAN's structures and spins, at each charge within 0.5 eV of the lowest in r²SCAN. HSE06's and rev-vdW-DF2's formation energies haven't been checked against measurements. HSE06's value rests on elemental Pd, and a hybrid is poorly suited to a metal with partly filled d bands.", "r²SCAN": {"program": "VASP, shifted towards our DFT code", "charge": 0, "energy_eV": 5.58}, "HSE06": {"program": "our DFT code", "charge": 0, "energy_eV": 5.35, "by_charge_with_fermi_level_at_valence_band_top_eV": {"+4": -2.03, "+3": -1.61, "+2": -0.48, "+1": 1.8, "0": 5.35, "−2": 16.71, "−4": 30.3}}, "rev-vdW-DF2": {"program": "VASP, shifted towards our DFT code", "charge": 0, "energy_eV": 5.35}, "agreement": {"on_the_sign": "they agree", "spread_eV": 0.23, "spread_as_percent_of_the_mean_size": 4}}, "explaining_quantities": {"about": "These are for the first supercell, and the charges that came out stable, except those whose energy is only an estimate. Each functional relaxes from the last one's structure, and stops once it's predicted to gain under 8 meV more (16 in r²SCAN, after its first step), so distances may be a few hundredths of an Å off its own minimum, or still the last one's. One k-point can split bonds that should be equal, by as much as 6% for a soft centre in a narrow gap, and so a splitting of that size doesn't show a real distortion. A guest's move off its site may be false too. Orbitals are Kohn–Sham ones at the supercell's one k-point, which misses the band edges, and count from that functional's own valence-band top with no correction for the cell's charge, so they aren't transition levels. The nearest atoms needn't all be bonded.", "host_band_edges_on_r²SCAN's_structure_with_the_mean_potentials_aligned": {"r²SCAN": {"valence_band_top_eV": 0.0, "conduction_band_bottom_eV": 5.95}, "HSE06": {"valence_band_top_eV": -0.82, "conduction_band_bottom_eV": 6.43}}, "host_static_permittivity_in_r²SCAN_principal_values": [11.6, 11.6, 11.6], "r²SCAN": {"moments_and_shares": "within VASP's atomic spheres", "by_charge": {"+4": {"nearest_atoms_Å": {"O": [1.97, 1.97, 2.0, 2.0, 2.02, 2.02]}, "largest_move_of_a_host_atom_Å": 0.45, "the_cell's_moment_μB": 0, "highest_filled_orbital": {"eV": -0.15, "percent_on_the_guest": 0}, "lowest_empty_orbital": {"eV": 1.32, "percent_on_the_guest": 53}}, "+3": {"nearest_atoms_Å": {"O": [1.96, 1.96, 2.14, 2.15, 2.15, 2.16]}, "largest_move_of_a_host_atom_Å": 0.3, "the_cell's_moment_μB": 1, "moment_on_the_guest_μB": 0.57, "highest_filled_orbital": {"eV": 0.51, "percent_on_the_guest": 49}, "lowest_empty_orbital": {"eV": 1.67, "percent_on_the_guest": 54}}, "+2": {"is_settled": false, "nearest_atoms_Å": {"O": [1.95, 1.99, 2.06, 2.13, 2.4]}, "largest_move_of_a_host_atom_Å": 0.33, "the_cell's_moment_μB": 0, "highest_filled_orbital": {"eV": 0.98, "percent_on_the_guest": 61}, "lowest_empty_orbital": {"eV": 2.44, "percent_on_the_guest": 61}}, "+1": {"nearest_atoms_Å": {"O": [2.04, 2.05, 2.37, 2.37, 2.4, 2.41], "Si": [2.46, 2.47]}, "largest_move_of_a_host_atom_Å": 0.37, "the_cell's_moment_μB": 1, "moment_on_the_guest_μB": 0.69, "highest_filled_orbital": {"eV": 1.72, "percent_on_the_guest": 61}, "lowest_empty_orbital": {"eV": 3.04, "percent_on_the_guest": 70}}, "0": {"nearest_atoms_Å": {"O": [2.06, 2.06, 2.39, 2.41], "Si": [2.39, 2.41]}, "largest_move_of_a_host_atom_Å": 0.37, "the_cell's_moment_μB": 0, "highest_filled_orbital": {"eV": 2.45, "percent_on_the_guest": 69}, "lowest_empty_orbital": {"eV": 5.58, "percent_on_the_guest": 12}}, "-2": {"nearest_atoms_Å": {"Si": [2.21, 2.71], "O": [2.29, 2.31, 2.52, 2.55, 2.76], "Hf": [2.43, 2.76]}, "largest_move_of_a_host_atom_Å": 1.45, "the_cell's_moment_μB": 0, "highest_filled_orbital": {"eV": 3.17, "percent_on_the_guest": 39}, "lowest_empty_orbital": {"eV": 5.66, "percent_on_the_guest": 7}}, "-4": {"nearest_atoms_Å": {"Si": [2.32, 2.33], "O": [2.41, 2.41, 2.7, 2.7], "Hf": [2.64, 2.64]}, "largest_move_of_a_host_atom_Å": 1.35, "the_cell's_moment_μB": 0, "highest_filled_orbital": {"eV": 3.45, "percent_on_the_guest": 26}, "lowest_empty_orbital": {"eV": 5.48, "percent_on_the_guest": 12}}}}, "HSE06": {"moments_and_shares": "Hirshfeld's and Voronoi's, in our DFT code", "by_charge": {"+4": {"nearest_atoms_Å": {"O": [1.95, 1.95, 1.97, 1.97, 2.0, 2.0]}, "largest_move_of_a_host_atom_Å": 0.48, "the_cell's_moment_μB": 0, "highest_filled_orbital": {"eV": -0.15, "percent_on_the_guest": 0}, "lowest_empty_orbital": {"eV": 2.69, "percent_on_the_guest": 46}}, "+3": {"nearest_atoms_Å": {"O": [1.93, 1.94, 2.1, 2.11, 2.14, 2.14]}, "largest_move_of_a_host_atom_Å": 0.29, "the_cell's_moment_μB": 1, "moment_on_the_guest_μB": 0.57, "highest_filled_orbital": {"eV": 0.49, "percent_on_the_guest": 37}, "lowest_empty_orbital": {"eV": 3.15, "percent_on_the_guest": 48}}, "+2": {"nearest_atoms_Å": {"O": [1.94, 1.98, 2.05, 2.12, 2.41]}, "largest_move_of_a_host_atom_Å": 0.31, "the_cell's_moment_μB": 0, "highest_filled_orbital": {"eV": 0.86, "percent_on_the_guest": 47}, "lowest_empty_orbital": {"eV": 3.93, "percent_on_the_guest": 54}}, "+1": {"nearest_atoms_Å": {"O": [2.03, 2.03, 2.36, 2.36, 2.38, 2.39], "Si": [2.46, 2.46]}, "largest_move_of_a_host_atom_Å": 0.36, "the_cell's_moment_μB": 1, "moment_on_the_guest_μB": 0.69, "highest_filled_orbital": {"eV": 1.74, "percent_on_the_guest": 49}, "lowest_empty_orbital": {"eV": 4.69, "percent_on_the_guest": 63}}, "0": {"nearest_atoms_Å": {"O": [2.06, 2.06, 2.39, 2.4], "Si": [2.4, 2.42]}, "largest_move_of_a_host_atom_Å": 0.37, "the_cell's_moment_μB": 0, "highest_filled_orbital": {"eV": 2.72, "percent_on_the_guest": 59}, "lowest_empty_orbital": {"eV": 6.84, "percent_on_the_guest": 10}}, "-2": {"nearest_atoms_Å": {"Si": [2.2, 2.69], "O": [2.28, 2.28, 2.51, 2.52, 2.75], "Hf": [2.45]}, "largest_move_of_a_host_atom_Å": 1.47, "the_cell's_moment_μB": 0, "highest_filled_orbital": {"eV": 3.67, "percent_on_the_guest": 30}, "lowest_empty_orbital": {"eV": 6.9, "percent_on_the_guest": 7}}, "-4": {"nearest_atoms_Å": {"Si": [2.31, 2.31], "O": [2.42, 2.42, 2.66, 2.67], "Hf": [2.65, 2.65]}, "largest_move_of_a_host_atom_Å": 1.36, "the_cell's_moment_μB": 0, "highest_filled_orbital": {"eV": 3.95, "percent_on_the_guest": 21}, "lowest_empty_orbital": {"eV": 6.68, "percent_on_the_guest": 11}}}}, "DD-RSH-CAM": {"moments_and_shares": "Hirshfeld's and Voronoi's, in our DFT code", "by_charge": {"+4": {"nearest_atoms_Å": {"O": [1.93, 1.93, 1.94, 1.94, 1.99, 1.99]}, "largest_move_of_a_host_atom_Å": 0.5, "the_cell's_moment_μB": 0, "highest_filled_orbital": {"eV": -0.14, "percent_on_the_guest": 0}, "lowest_empty_orbital": {"eV": 4.65, "percent_on_the_guest": 47}}, "+3": {"nearest_atoms_Å": {"O": [1.93, 1.93, 2.09, 2.1, 2.13, 2.14]}, "largest_move_of_a_host_atom_Å": 0.31, "the_cell's_moment_μB": 1, "moment_on_the_guest_μB": 0.62, "highest_filled_orbital": {"eV": 0.31, "percent_on_the_guest": 30}, "lowest_empty_orbital": {"eV": 4.79, "percent_on_the_guest": 50}}, "+2": {"nearest_atoms_Å": {"O": [2.05, 2.05, 2.15, 2.15, 2.22, 2.22], "Si": [2.55, 2.55]}, "largest_move_of_a_host_atom_Å": 0.36, "the_cell's_moment_μB": 2, "moment_on_the_guest_μB": 1.34, "highest_filled_orbital": {"eV": 0.81, "percent_on_the_guest": 34}, "lowest_empty_orbital": {"eV": 5.99, "percent_on_the_guest": 65}}, "+1": {"nearest_atoms_Å": {"O": [2.03, 2.03, 2.35, 2.35, 2.36, 2.38], "Si": [2.47, 2.47]}, "largest_move_of_a_host_atom_Å": 0.36, "the_cell's_moment_μB": 1, "moment_on_the_guest_μB": 0.74, "highest_filled_orbital": {"eV": 1.63, "percent_on_the_guest": 45}, "lowest_empty_orbital": {"eV": 6.99, "percent_on_the_guest": 62}}, "0": {"nearest_atoms_Å": {"O": [2.08, 2.09, 2.37, 2.38, 2.57, 2.58], "Si": [2.44, 2.46]}, "largest_move_of_a_host_atom_Å": 0.39, "the_cell's_moment_μB": 0, "highest_filled_orbital": {"eV": 2.99, "percent_on_the_guest": 61}, "lowest_empty_orbital": {"eV": 8.43, "percent_on_the_guest": 12}}, "-2": {"nearest_atoms_Å": {"Si": [2.2, 2.72], "O": [2.3, 2.31, 2.51, 2.52, 2.75], "Hf": [2.44, 2.74]}, "largest_move_of_a_host_atom_Å": 1.49, "the_cell's_moment_μB": 0, "highest_filled_orbital": {"eV": 4.28, "percent_on_the_guest": 30}, "lowest_empty_orbital": {"eV": 8.57, "percent_on_the_guest": 6}}, "-4": {"nearest_atoms_Å": {"Si": [2.32, 2.33], "O": [2.45, 2.45, 2.65, 2.65], "Hf": [2.67, 2.67]}, "largest_move_of_a_host_atom_Å": 1.38, "the_cell's_moment_μB": 0, "highest_filled_orbital": {"eV": 4.59, "percent_on_the_guest": 21}, "lowest_empty_orbital": {"eV": 8.23, "percent_on_the_guest": 11}}}}}, "structure": {"host": {"relaxed_in": "r²SCAN", "relaxed_by": "our DFT code", "origin_choice": 2, "cell": {"a": 6.581, "c": 5.971}, "sites": [["Hf", "4a", 0, 0.75, 0.125], ["Si", "4b", 0, 0.25, 0.375], ["O", "16h", 0, 0.0654, 0.1948]], "starting_structure": "a measured one from the Crystallography Open Database"}, "defect_in_r²SCAN": {"supercell_vectors_Å": [[6.581, -6.581, 5.971], [6.581, 6.581, 5.971], [-6.581, -6.581, 5.971]], "the_16_nearest_atoms_from_the_guest_by_charge_Å": {"+4": [["O", -1.93, 0.26, -0.27], ["O", 1.93, 0.26, 0.27], ["O", -0.35, 1.37, 1.41], ["O", 0.35, 1.37, -1.41], ["O", -0.37, -1.61, 1.17], ["O", 0.37, -1.61, -1.17], ["Si", 1.86, 1.64, -0.74], ["Si", -1.86, 1.64, 0.74], ["Hf", -1.87, -1.96, -0.85], ["Hf", 1.87, -1.96, 0.85], ["O", -1.68, -0.57, -2.61], ["O", 1.68, -0.57, 2.61], ["Si", 1.67, -1.73, -2.25], ["Si", -1.68, -1.73, 2.25], ["Hf", 1.77, 1.56, 2.3], ["Hf", -1.77, 1.56, -2.3]], "+3": [["O", -1.93, 0.23, -0.25], ["O", 1.93, 0.23, 0.25], ["O", -0.4, 1.41, 1.56], ["O", 0.4, 1.41, -1.57], ["O", 0.4, -1.77, -1.16], ["O", -0.4, -1.78, 1.16], ["Si", -1.84, 1.6, 0.77], ["Si", 1.84, 1.6, -0.77], ["Hf", -1.81, -2.0, -0.81], ["Hf", 1.81, -2.0, 0.81], ["O", 1.66, -0.62, 2.6], ["O", -1.66, -0.62, -2.6], ["Hf", 1.74, 1.5, 2.29], ["Hf", -1.74, 1.5, -2.3], ["O", 1.79, 2.69, 0.38], ["O", -1.79, 2.69, -0.39]], "+2, not settled": [["O", 1.93, 0.23, 0.16], ["O", -1.95, 0.19, -0.35], ["O", -0.44, 1.37, 1.47], ["O", 0.38, -1.7, -1.23], ["O", -0.46, -2.1, 1.07], ["Si", 1.73, 1.55, -0.92], ["Si", -1.88, 1.55, 0.64], ["O", 0.45, 1.52, -1.97], ["Hf", 1.72, -2.02, 0.7], ["Hf", -1.81, -2.02, -0.87], ["O", 1.6, -0.66, 2.49], ["Hf", 1.71, 1.46, 2.16], ["O", 1.68, 2.66, 0.24], ["O", -1.77, 2.65, -0.51], ["O", -1.68, -0.65, -2.71], ["Hf", -1.71, 1.46, -2.43]], "+1": [["O", -2.01, 0.23, -0.28], ["O", 2.01, 0.23, 0.3], ["O", -0.43, -2.01, 1.18], ["O", 0.43, -2.02, -1.16], ["O", 0.49, 1.49, -1.81], ["O", -0.49, 1.49, 1.84], ["Si", 1.78, 1.51, -0.77], ["Si", -1.78, 1.51, 0.79], ["Hf", -1.73, -2.0, -0.76], ["Hf", 1.73, -2.0, 0.78], ["O", -1.62, -0.67, -2.6], ["O", 1.62, -0.67, 2.62], ["O", -1.69, 2.65, -0.35], ["O", 1.69, 2.65, 0.37], ["Hf", -1.69, 1.44, -2.27], ["Hf", 1.69, 1.44, 2.28]], "0": [["O", 2.0, 0.3, 0.36], ["O", -2.01, 0.29, -0.31], ["Si", 1.66, 1.54, -0.76], ["O", 0.42, -2.05, -1.16], ["Si", -1.68, 1.53, 0.8], ["O", -0.44, -2.05, 1.2], ["O", 0.48, 1.71, -1.92], ["O", -0.49, 1.68, 1.96], ["Hf", 1.7, -1.93, 0.8], ["Hf", -1.72, -1.93, -0.75], ["O", -1.62, -0.62, -2.61], ["O", 1.61, -0.62, 2.65], ["Hf", -1.67, 1.48, -2.24], ["Hf", 1.66, 1.48, 2.27], ["O", -1.67, 2.7, -0.33], ["O", 1.65, 2.71, 0.37]], "-2": [["Si", -1.41, 1.42, -0.94], ["O", 0.8, -1.94, 0.93], ["O", 2.21, 0.35, -0.57], ["Hf", -1.44, -1.89, 0.52], ["O", -0.05, -2.06, -1.44], ["O", 0.94, 1.71, 1.64], ["Si", 2.13, 1.6, 0.52], ["O", -2.65, 0.74, 0.18], ["Hf", -1.36, 1.5, 1.88], ["O", -0.11, 1.71, -2.18], ["O", -1.41, -0.59, 2.39], ["Hf", 2.01, -1.83, -1.01], ["O", -1.31, 2.8, 0.02], ["Si", -1.27, -1.83, -2.48], ["Si", 2.02, -1.81, 1.99], ["O", -2.51, -1.8, -1.42]], "-4": [["Si", 1.75, 1.36, -0.7], ["Si", -1.75, 1.36, 0.7], ["O", 0.42, -2.06, -1.18], ["O", -0.42, -2.06, 1.18], ["Hf", -1.72, -1.87, -0.74], ["Hf", 1.72, -1.87, 0.74], ["O", 0.57, 1.75, -1.97], ["O", -0.57, 1.75, 1.97], ["O", 2.92, 0.62, 0.46], ["O", -2.92, 0.62, -0.45], ["Hf", -1.59, 1.47, -2.11], ["Hf", 1.59, 1.47, 2.11], ["O", -1.67, -0.59, -2.62], ["O", 1.67, -0.59, 2.62], ["O", -1.68, 2.74, -0.29], ["O", 1.68, 2.74, 0.29]]}}}, "notes": {"on all the methods": ["Charges from +4 to −4 were calculated, in a supercell of 96 atoms whose images lie 11.1 Å apart. There, at one mean-value k-point, away from Γ, VASP relaxed 234 defect structures with PBEsol, and then, with r²SCAN, the best at each charge that the defect held. A relaxation stops, often at its first step in the second functional, once it is predicted to gain under 4 meV more in the first or 8 meV in the second (16 after its first step), and that gain is counted. One that runs out of steps may have up to 50 meV left. The size correction (after Kumagai and Oba) uses a static permittivity of 11.6. Of the structures in PBEsol, 176 began from random places, at charges of +4, +3, +2, +1, 0, −2, −3 and −4. An earlier best structure at each such charge was also relaxed further in PBEsol, towards a tolerance of 0.2 meV. Where PBEsol left other forms near the best there, the lowest few were relaxed in r²SCAN too. Last, 15 in PBEsol began from the best structure of a nearby charge. That stage found no clearly lower state that is counted. Since the first supercell's size can decide between close structures, two more of them, at charges of +1 and −4, were relaxed in r²SCAN in a larger one too. No clearly lower state came of that.", "Only its likeliest places and some random ones were calculated, so a lower one may have been missed.", "A guest that takes a host atom's site, and leaves that atom between the others, can count as this defect too, but the search often misses such forms. The values aren't compared with those of the two as separate defects, which may cost less.", "Only the nearest neighbours are listed, so longer bonds may be left out.", "Every value leaves out spin–orbit coupling, which in r²SCAN hardly changes the host's gap.", "The host was relaxed with its symmetry kept. On a coarser k-mesh that both codes took, VASP's gap with the supercell's PAW files differs from our DFT code's in HSE06 by −0.108 eV (−1.5%), and in DD-RSH-CAM by −0.195 eV (−2.2%). The conduction-band bottom is set by our DFT code's gap, so depths below it from VASP's cells would change by as much against VASP's own.", "DD-RSH-CAM's share of exact exchange comes from the electronic permittivity in r²SCAN, and wasn't made self-consistent. Fitted to the screening in the random-phase approximation on r²SCAN's bands, its inverse range is 1.49 Å⁻¹.", "The search can still miss a lower structure. In 91 settled defects of a random sample, twelve further random starting structures at each charge that they held lowered the least energy at some Fermi level by over 0.1 eV in 11, in r²SCAN's first supercell. The median of those falls was 0.4 eV (17% of the gap), and the largest 1.9 eV. Counting unstable charges too, 27 of 424 states fell by over 0.1 eV. This record's search had one more round than was tested there, and how often that still misses a structure wasn't measured.", "To scale any error here, 0.1 eV is 1.4% of this crystal's gap in HSE06. The tests and other runs of ours that the methods' notes cite mostly used earlier builds of the programs."], "on r²SCAN": ["Aligned by the mean electrostatic potential, HSE06's valence-band top lies 0.82 eV below r²SCAN's, and its conduction-band bottom 0.48 eV above r²SCAN's, whose gap is 5.95 eV with the supercell's settings. Unless it is said below, a deep level stays put while those edges move, so its depth changes by that edge's shift.", "With r²SCAN, VASP also relaxed the states that are stable or nearly so in a larger supercell, of 252 atoms whose images lie 14.5 Å apart, and corrected them likewise. That changed their energies by +0.12 eV at +4, +0.04 eV at +3, −0.02 eV at +2, −0.06 eV at +1, −0.05 eV at 0, −0.09 eV at −1, +0.01 eV at −2, +0.04 eV at −3 and +0.04 eV at −4. The results include those changes, while the structures and the relaxation that follows a capture are the first cell's. Any other charge takes the change of the nearest one that was repeated. Counting from the valence-band top, the first cell alone gave (+4/+3) at 0.67 eV; (+3/+2) at 1.38 eV; (+2/+1) at 2.38 eV; (+1/0) at 3.43 eV; (0/−2) at 5.51 eV; (−2/−4) at 6.73 eV.", "The level (0/−2) takes more than one electron at once (negative U), and there the charge −1 lies 0.44 eV higher. The level (−2/−4) takes more than one electron at once (negative U), and there the charge −3 lies 0.22 eV higher.", "At a charge of +2, it has 4 O at 1.95 to 2.13 Å. At a charge of +1, with one unpaired electron and 68% of the atoms' spin on one Pd, it has 6 O at 2.04 to 2.41 Å and 2 Si at 2.46 Å. At a charge of +3, with one unpaired electron and 55% of the atoms' spin on one Pd, it has 6 O at 1.96 to 2.16 Å. At a charge of +4, it has 6 O at 1.97 to 2.02 Å. At a charge of 0, it has 4 O at 2.06 to 2.41 Å and 2 Si at 2.40 Å.", "At a charge of +1 the defect can capture an electron from the conduction-band bottom, which frees 3.81 eV. The atoms then move, by 2.2 amu^½ Å in mass-weighted distance, and give 1.20 eV to phonons, so the emission peaks at 2.61 eV. Of that relaxation, 0.35 eV is the correction for the cell's size, mostly for the ions' polarisation beyond it. The motion and its forces are only those within the cell. By the forces that set off that motion, the phonons' mean energy is 68 meV, and so the Huang–Rhys factor is 18. That makes the band 0.67 eV wide at half its height in the cold, and 0.72 eV at 300 K. The two states' parabolas cross 1.4 eV up, which is the classical barrier to capture without light. Any error in HSE06's gap passes into these energies. Stiff modes rule the phonons' mean energy, so the Huang–Rhys factor is a lower bound. This isn't the light of a transition within Pd's own d or f shells, which wasn't calculated. The electron is taken from its band's edge, though by this method it first traps itself in this crystal, by 0.55 eV, which would lower the zero-phonon line by as much. In our tests of an earlier version of this method in GaN, emission peaks were 0.15 to 0.9 eV too low, or 4 to 26% of its gap.", "Where Pd has a partly filled d or f shell, its levels are less sure, since r²SCAN misplaces such a shell. The spin isn't settled, since in the first supercell, with two unpaired electrons the charge of +2 lies only about 0.09 eV higher than with none. The search stops at a charge of −4, though the defect may have room for more electrons. So a level may be missing, and the formation energy too high where the Fermi level is high.", "With the Fermi level less than 0.53 eV above the valence-band top its energy is below zero, so it would form until it had pushed the Fermi level back.", "The size correction reaches 3.3 eV in the first supercell, so the energy at a charge of +4 and +3 is less sure. The level (+4/+3) lies inside r²SCAN's own valence band, and would leave the gap if it moved with that edge to HSE06's. By this method, the last electron at a charge of −4 is bound hardly more deeply, if at all, than one that traps itself in the perfect crystal, which gains 0.55 eV with its self-interaction avoided. So it may belong or pass to the host, and that charge may not be stable. Its structure at a charge of −2 and −4 isn't described here, and may differ by bonds that are broken or made. HSE06 often makes so wide a gap too narrow, by a few tenths of an eV or, in the widest, by over 2 eV, so levels may lie further from one edge or both than is given, and one just inside the true gap may be missed. The edges' error also passes into the formation energies of charged states, and of those with a shallow or localised carrier.", "The chemical potentials rest on energies at 0 K in r²SCAN, by our DFT code, of the elements, the host and any competing phases, each relaxed within its symmetry and searched for lower magnetic states in small cells. Those phases were picked from lists of known and predicted crystals by earlier calculations and learned potentials' estimates, so one may have been missed. Unmeasured cells that seem to be only the host with a little of the guest weren't counted.", "No charge more positive than +4 was calculated, though it may reach one, so a level may be missing, and the formation energy too high."], "on HSE06": ["Our DFT code then relaxed the perfect cell and eleven of the defect's structures in HSE06, on the same lattice. The perfect cell's atoms moved by up to 0.01 Å, which gained 0.07 eV, and the defect's structures were given the same moves beforehand. The valence-band top and the gap of 7.24 eV are HSE06's by our DFT code for the crystal's own cell, whose atoms were relaxed likewise, but on a k-mesh and with its symmetry kept. That hardly changed the gap.", "At each structure's end our DFT code searched for a lower electronic state, with the net spin free. The atoms were held in that search, so it can miss a state that is lower only once they have moved. For the states that count it found none more than 0.03 eV lower.", "At a charge of +2 the defect was also relaxed from the structure and spin that it has in DD-RSH-CAM, which gave no clearly lower state that it holds tightly.", "With r²SCAN, VASP also relaxed the states that are stable or nearly so in a larger supercell, of 252 atoms whose images lie 14.5 Å apart, and corrected them likewise. That changed their energies by +0.12 eV at +4, +0.04 eV at +3, −0.02 eV at +2, −0.06 eV at +1, −0.05 eV at 0, −0.09 eV at −1, +0.01 eV at −2, +0.04 eV at −3 and +0.04 eV at −4. HSE06 wasn't run in that cell, and its energies at those charges are given the same changes. Any other charge takes the change of the nearest one that was repeated.", "As the Fermi level rises through the gap, the defect's charge goes from +4 to +3, then +2, then +1, then 0, then −2, then −4. (+4/+3) lies 0.41 eV above the valence-band top and 6.83 eV below the conduction-band bottom. (+3/+2) lies 1.14 eV above the valence-band top and 6.11 eV below the conduction-band bottom. (+2/+1) lies 2.28 eV above the valence-band top and 4.97 eV below the conduction-band bottom. (+1/0) lies 3.55 eV above the valence-band top and 3.69 eV below the conduction-band bottom. (0/−2) lies 5.68 eV above the valence-band top and 1.56 eV below the conduction-band bottom. It takes more than one electron at once (negative U), and there the charge −1 lies 0.49 eV higher. (−2/−4) lies 6.79 eV above the valence-band top and 0.45 eV below the conduction-band bottom. It takes more than one electron at once (negative U), and there the charge −3 lies 0.25 eV higher.", "Counting from the valence-band top, the study from r²SCAN's energies, in the same gap, has (+4/+3) at 0.59 eV; (+3/+2) at 1.32 eV; (+2/+1) at 2.35 eV; (+1/0) at 3.44 eV; (0/−2) at 5.54 eV; (−2/−4) at 6.74 eV.", "At a charge of +2, it has 4 O at 1.94 to 2.12 Å. At a charge of +3, with one unpaired electron and 54% of the atoms' spin on one Pd, it has 6 O at 1.93 to 2.14 Å. At a charge of +1, with one unpaired electron and 68% of the atoms' spin on one Pd, it has 6 O at 2.03 to 2.39 Å and 2 Si at 2.46 Å. At a charge of +4, it has 6 O at 1.95 to 2.00 Å. At a charge of 0, it has 4 O at 2.06 to 2.40 Å and 2 Si at 2.41 Å.", "The defect's own relaxation in HSE06 gained 0.06 eV at +4, 0.04 eV at +3, 0.03 eV at +2, 0.02 eV at +1, 0.03 eV at 0, 0.03 eV at −1, 0.04 eV at −2, 0.03 eV at −3 and 0.03 eV at −4.", "At a charge of +1 the defect can capture an electron from the conduction-band bottom, which frees 3.69 eV. The atoms then move, by 2.1 amu^½ Å in mass-weighted distance, and give 1.25 eV to phonons, so the emission peaks at 2.44 eV. Of that relaxation, 0.36 eV is the correction for the cell's size, mostly for the ions' polarisation beyond it. The motion and its forces are only those within the cell. By the forces that set off that motion, the phonons' mean energy is 70 meV, and so the Huang–Rhys factor is 18. That makes the band 0.70 eV wide at half its height in the cold, and 0.75 eV at 300 K. The two states' parabolas cross 1.2 eV up, which is the classical barrier to capture without light. Any error in HSE06's gap passes into these energies. Stiff modes rule the phonons' mean energy, so the Huang–Rhys factor is a lower bound. This isn't the light of a transition within Pd's own d or f shells, which wasn't calculated. This hybrid's light, as it's calculated here, wasn't checked against measurement.", "Where Pd has a partly filled d or f shell, its levels are less sure, since its starting structures and spins come from semilocal functionals, and a hybrid too can misplace such a shell. The search stops at a charge of −4, though the defect may have room for more electrons. So a level may be missing where the Fermi level is high.", "In the study in r²SCAN, the last electron at a charge of −4 is bound hardly more deeply, if at all, than one that traps itself in the perfect crystal, which gains 0.55 eV with its self-interaction avoided. So it may belong or pass to the host, and that charge may not be stable. HSE06 often makes so wide a gap too narrow, by a few tenths of an eV or, in the widest, by over 2 eV, so levels may lie further from one edge or both than is given, and one just inside the true gap may be missed."], "on DD-RSH-CAM": ["Our DFT code then relaxed the perfect cell and ten of the defect's structures in DD-RSH-CAM, on the same lattice. The perfect cell's atoms moved by up to 0.01 Å, which gained 0.30 eV, and the defect's structures were given the same moves beforehand. The valence-band top and the gap of 8.89 eV are DD-RSH-CAM's by our DFT code for the crystal's own cell, whose atoms were relaxed likewise, but on a k-mesh and with its symmetry kept. That narrowed the gap by 0.03 eV. DD-RSH-CAM's share of exact exchange falls from 100% at short range to 27% at long range, which is the inverse of the crystal's electronic permittivity, and is half way between at 0.3 Å. Where a band edge is made of d levels whose shell isn't full, DD-RSH-CAM's gap can be far too wide: by 1 to 3 eV in the monoxides from MnO to NiO (Liu et al., 2020, J. Phys.: Condens. Matter 32, 015502). In our tests it is 0.7 eV too wide in TiO₂, whose shell is empty, and in LiCoO₂, whose cobalt has no moment, it is 6.5 eV where HSE06 gives 4.2.", "At each structure's end our DFT code searched for a lower electronic state, with the net spin free. The atoms were held in that search, so it can miss a state that is lower only once they have moved. For the states that count it found none more than 0.03 eV lower.", "With r²SCAN, VASP also relaxed the states that are stable or nearly so in a larger supercell, of 252 atoms whose images lie 14.5 Å apart, and corrected them likewise. That changed their energies by +0.12 eV at +4, +0.04 eV at +3, −0.02 eV at +2, −0.06 eV at +1, −0.05 eV at 0, −0.09 eV at −1, +0.01 eV at −2, +0.04 eV at −3 and +0.04 eV at −4. DD-RSH-CAM wasn't run in that cell, and its energies at those charges are given the same changes. Any other charge takes the change of the nearest one that was repeated.", "As the Fermi level rises through the gap, the defect's charge goes from +4 to +3, then +2, then +1, then 0, then −2, then −4. (+4/+3) lies 1.27 eV above the valence-band top and 7.62 eV below the conduction-band bottom. (+3/+2) lies 1.99 eV above the valence-band top and 6.91 eV below the conduction-band bottom. (+2/+1) lies 3.29 eV above the valence-band top and 5.60 eV below the conduction-band bottom. (+1/0) lies 4.89 eV above the valence-band top and 4.01 eV below the conduction-band bottom. (0/−2) lies 6.89 eV above the valence-band top and 2.01 eV below the conduction-band bottom. It takes more than one electron at once (negative U), and there the charge −1 lies 0.52 eV higher. (−2/−4) lies 8.12 eV above the valence-band top and 0.78 eV below the conduction-band bottom. It takes more than one electron at once (negative U), and there the charge −3 lies 0.10 eV higher.", "Counting from the valence-band top, the study from r²SCAN's energies, in HSE06's gap of 7.2 eV, has (+4/+3) at 0.59 eV; (+3/+2) at 1.32 eV; (+2/+1) at 2.35 eV; (+1/0) at 3.44 eV; (0/−2) at 5.54 eV; (−2/−4) at 6.74 eV. That puts (+4/+3) 6.66 eV, (+3/+2) 5.92 eV, (+2/+1) 4.90 eV, (+1/0) 3.81 eV, (0/−2) 1.71 eV and (−2/−4) 0.50 eV below HSE06's conduction-band bottom.", "At a charge of +2, with two unpaired electrons and 65% of the atoms' spin on one Pd, it has 6 O at 2.05 to 2.22 Å. At a charge of +3, with one unpaired electron and 56% of the atoms' spin on one Pd, it has 6 O at 1.93 to 2.14 Å. At a charge of +1, with one unpaired electron and 73% of the atoms' spin on one Pd, it has 6 O at 2.03 to 2.38 Å and 2 Si at 2.47 Å. At a charge of +4, it has 6 O at 1.93 to 1.99 Å. At a charge of 0, it has 4 O at 2.08 to 2.38 Å and 2 Si at 2.45 Å.", "The defect's own relaxation in DD-RSH-CAM gained 0.17 eV at +4, 0.10 eV at +3, 0.05 eV at +2, 0.04 eV at +1, 0.07 eV at 0, 0.05 eV at −1, 0.06 eV at −2, 0.08 eV at −3 and 0.07 eV at −4.", "At a charge of 0 the defect can capture a hole from the valence-band top, which frees 4.89 eV. The atoms then move, by 2.1 amu^½ Å in mass-weighted distance, and give 1.33 eV to phonons, so the emission peaks at 3.56 eV. Of that relaxation, 0.37 eV is the correction for the cell's size, mostly for the ions' polarisation beyond it. The motion and its forces are only those within the cell. By the forces that set off that motion, the phonons' mean energy is 72 meV, and so the Huang–Rhys factor is 19. That makes the band 0.73 eV wide at half its height in the cold, and 0.77 eV at 300 K. The two states' parabolas cross 2.4 eV up, which is the classical barrier to capture without light. Any error in DD-RSH-CAM's gap passes into these energies. Stiff modes rule the phonons' mean energy, so the Huang–Rhys factor is a lower bound. This isn't the light of a transition within Pd's own d or f shells, which wasn't calculated. This hybrid's light, as it's calculated here, wasn't checked against measurement.", "Where Pd has a partly filled d or f shell, its levels are less sure, since its starting structures and spins come from semilocal functionals, and a hybrid too can misplace such a shell. The search stops at a charge of −4, though the defect may have room for more electrons. So a level may be missing where the Fermi level is high.", "In the study in r²SCAN, the last electron at a charge of −4 is bound hardly more deeply, if at all, than one that traps itself in the perfect crystal, which gains 0.55 eV with its self-interaction avoided. So it may belong or pass to the host, and that charge may not be stable.", "No charge more positive than +4 was calculated, though it may reach one, so a level may be missing, and the formation energy too high."]}, "run_times": ["HSE06 single point, with a search for lower states, in our DFT code, 2 runs (96 to 97 atoms): 459 to 658 s each on 8 vCPUs (AMD EPYC, Intel Xeon).", "HSE06 relaxation, with a search for lower states, in our DFT code, 12 runs (96 to 97 atoms): 410 to 3,454 s each on 8 vCPUs (AMD EPYC, Intel Xeon).", "HSE06 band edges of the host in our DFT code (12 atoms): 18 s on 16 vCPUs (AMD EPYC).", "HSE06 relaxation of the host's own cell in our DFT code (12 atoms): 39 s on 8 vCPUs (AMD EPYC).", "HSE06 band edges of the host in our DFT code (12 atoms): 88 s on 8 vCPUs (Intel Xeon).", "DD-RSH-CAM single point, with a search for lower states, in our DFT code, 2 runs (96 to 97 atoms): 839 to 1,194 s each on 8 vCPUs (AMD EPYC).", "DD-RSH-CAM relaxation, with a search for lower states, in our DFT code, 11 runs (96 to 97 atoms): 620 to 6,919 s each on 8 vCPUs (AMD EPYC, Intel Xeon).", "DD-RSH-CAM band edges of the host in our DFT code (12 atoms): 33 s on 16 vCPUs (AMD EPYC).", "DD-RSH-CAM relaxation of the host's own cell in our DFT code (12 atoms): 637 s on 8 vCPUs (Intel Xeon).", "DD-RSH-CAM band edges of the host in our DFT code (12 atoms): 148 s on 8 vCPUs (Intel Xeon).", "HSE06 single point of a reference in our DFT code (1 atoms): 21 s on 8 vCPUs (AMD EPYC).", "r²SCAN single point, with a search for lower states, in our DFT code, 8 runs (96 to 97 atoms): 58 to 229 s each on 8 vCPUs (AMD EPYC, Intel Xeon).", "r²SCAN single point of a reference in our DFT code (1 atoms): 3 s on 8 vCPUs (AMD EPYC).", "G₀W₀ of the host in our DFT code (12 atoms): 10 s on 16 vCPUs (AMD EPYC).", "G₀W₀ of a doped supercell in our DFT code, 5 runs (97 atoms): 79 to 154 s each on 16 vCPUs (AMD EPYC, Intel Xeon)."]}